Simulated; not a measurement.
{"material": "monolayer SnSe on V(100)", "family": "contacts to monolayer semiconductors", "design": {"channel": "SnSe", "contact": "V", "face": "(100)"}, "system": "monolayer SnSe on V(100)", "channel": "SnSe", "contact": "V", "contact_structure": "bcc", "contact_face": "(100)", "method": "One unstrained sheet on a slab of the contact, relaxed in r²SCAN+rVV10 by our DFT code, with 0.1 eV of Gaussian smearing, from a structure that the learned potential PET-MAD had chosen and relaxed. The Fermi level and the electrostatic potential are from r²SCAN+rVV10 single points in our DFT code. The work of separation is from r²SCAN+rVV10 single points on the whole and its two parts, in our DFT code. The free sheet's HSE06 band edges, from our DFT code, with corrections for spin–orbit coupling and the k-mesh from r²SCAN+rVV10 in VASP 6.6.1 (our patched build), are placed by the electrostatic potential at the sheet's innermost atoms. The values are the cells' weighted mean.", "check_against_measurements": {"summary": "Against published spectra of 18 monolayers on clean conductors (such as those of Bruix et al.), hole barriers were 0.20 eV off (root mean square, and 0.64 at worst), and the change from one channel to another 0.13 eV off, while three monolayer transistors' electron barriers (Xing et al. and Liu et al.) were 0.16 to 0.63 eV under the calculated ones. The change from one contact to another is much less sure: in those spectra it was 0.23 eV off, no better than predicting no change (0.20), and in devices, mostly of thicker flakes that were calculated as one sheet, it was 0.34 eV off against 0.42, a gain that rests on one laboratory's series, with only 5 of 14 large calculated changes measured at half their size or more. One more measured contact gave no result, as its relaxation didn't settle. A later comparison, with one spectrum each of MoSSe, WSSe, PtTe₂, phosphorene, arsenene and PbI₂ (such as that of Sakano et al.), was worse: their hole barriers were 0.38 eV off (0.73 for phosphorene), and a change of channel 0.41 eV, against 0.73 for predicting none. Beyond those, only the dichalcogenides of Mo and W, PtSe₂, InSe and GaSe were compared. The other properties, the metallic compounds and most of the other contacts weren't.", "properties": {"electron barrier": {"bar": "missed, with an error of 0.23 eV in a change of contact in spectra, against 0.20 for predicting no change, though it met the bar in devices and, over all the spectra, for a change of channel", "least_change_taken_as_resolved": "0.45 eV"}, "hole barrier": {"bar": "missed, with an error of 0.23 eV in a change of contact in spectra, against 0.20 for predicting no change, though it met the bar in devices and, over all the spectra, for a change of channel", "least_change_taken_as_resolved": "0.45 eV"}}, "failed": {"a barrier's change between two contacts, against spectra": "an error in a change of 0.23 eV, against a bar of 0.40 and 0.20 for predicting no change, though it beat that against devices"}}, "limits": "This is an ideal, clean and static contact to an undoped sheet, unlike a metal that is evaporated straight onto one. The free sheet's edges are moved rigidly, which leaves out the contact's screening of the gap and the mixing of their states. Barriers read from transistors can be far lower. Only pure Fe, Co and Ni have spin, and no charge density wave is looked for, though a contact's free top layer can relax into one. The sheet can shift one thin slab's work function by up to about 0.3 eV.", "caution": "Some of these results are doubtful; see the notes after them.", "definitions": "The electron barrier is the sheet's conduction edge less the Fermi level, and the hole barrier the Fermi level less its valence edge. The spacing is between the two facing planes of atoms. Each element of the sheet's lower face counts as a plane of its own, and the spacing is to the mean height of whichever lies lower. The work of separation parts the two without letting either relax.", "free_sheet": {"structure": "puckered", "lattice_A": [4.163, 4.5], "ionisation_energy_eV": 4.752, "electron_affinity_eV": 3.206}, "values": {"electron_barrier_eV": 0.478, "hole_barrier_eV": 1.067, "work_function_of_slab_underside_eV": 3.88, "vacuum_level_change_on_adding_sheet_eV": 0.708, "rigid_work_of_separation_J_per_m2": 4.467, "spacing_between_outer_planes_A": 1.355}, "cells": [{"contact_thickness": "6 planes", "contact_strains": [0.0062, -0.0099], "area_A2": 149.88, "weight": 0.5, "values": {"electron_barrier_eV": 0.498, "hole_barrier_eV": 1.047, "work_function_of_slab_underside_eV": 3.875, "vacuum_level_change_on_adding_sheet_eV": 0.596, "rigid_work_of_separation_J_per_m2": 4.423, "spacing_between_outer_planes_A": 1.427}, "largest_force_eV_per_A": 0.023, "structure_from_learned_potential": {"cell_A": [[8.326, 4.5, 0.0], [-8.326, 13.501, 0.0], [0.0, 0.0, 26.95]], "symbols": ["Sn", "Sn", "Se", "Se", "Sn", "Sn", "Se", "Se", "Sn", "Sn", "Se", "Se", "Sn", "Sn", "Se", "Se", "Sn", "Sn", "Se", "Se", "Sn", "Sn", "Se", "Se", "Sn", "Sn", "Se", "Se", "Sn", "Sn", "Se", "Se", "V", "V", "V", "V", "V", "V", "V", "V", "V", "V", "V", "V", "V", "V", "V", "V", "V", "V", "V", "V", "V", "V", "V", "V", "V", "V", "V", "V", "V", "V", "V", "V", "V", "V", "V", "V", "V", "V", "V", "V", "V", "V", "V", "V", "V", "V", "V", "V", "V", "V", "V", "V", "V", "V", "V", "V", "V", "V", "V", "V", "V", "V", "V", "V", "V", "V", "V", "V", "V", "V", "V", "V", "V", "V", "V", "V", "V", "V", "V", "V", "V", "V", "V", "V", "V", "V", "V", "V", "V", "V", "V", "V", "V", "V", "V", "V", "V", "V", "V", "V", "V", "V"], "positions_A": [[-5.556, 24.343, 16.204], [-4.971, 27.038, 18.545], [-7.816, 25.407, 19.442], [-6.078, 27.401, 15.484], [-6.681, 30.391, 16.295], [-5.847, 30.765, 19.227], [-8.267, 29.406, 19.315], [-3.828, 30.879, 15.542], [-4.295, 15.69, 16.478], [-1.739, 17.965, 19.518], [-3.815, 16.245, 19.201], [-1.345, 16.607, 15.62], [-2.113, 19.368, 16.829], [-1.347, 22.53, 19.311], [-3.517, 21.04, 18.905], [-0.799, 22.392, 16.602], [-2.672, 24.952, 16.132], [-1.132, 27.896, 18.666], [-2.858, 25.182, 18.809], [-0.2, 28.33, 15.571], [-3.158, 27.896, 16.178], [-1.311, 31.648, 18.755], [-3.969, 29.032, 19.95], [-0.782, 31.454, 15.683], [1.054, 19.742, 16.611], [2.557, 22.587, 19.224], [0.782, 20.492, 19.137], [3.003, 22.78, 16.365], [0.442, 25.26, 16.01], [2.957, 27.6, 18.993], [0.824, 25.869, 18.556], [3.538, 25.974, 15.536], [-4.376, 8.121, 14.242], [-4.948, 11.166, 14.22], [-5.534, 14.23, 14.266], [-0.118, 0.362, 14.423], [-0.569, 2.91, 14.682], [-0.948, 5.556, 14.468], [-1.394, 8.59, 14.318], [-1.967, 11.688, 14.382], [-2.551, 14.742, 14.45], [2.083, 3.364, 14.491], [2.281, 6.126, 14.429], [1.586, 9.116, 14.317], [0.956, 12.159, 14.384], [0.415, 15.227, 14.405], [4.98, 4.258, 14.61], [5.284, 6.735, 14.356], [4.631, 9.707, 14.252], [2.176, 13.898, 12.864], [-6.659, 12.375, 12.95], [1.174, 1.751, 12.843], [6.612, 5.664, 12.791], [-2.125, 4.065, 12.853], [-2.648, 6.983, 12.874], [-3.175, 9.916, 12.949], [-3.695, 12.902, 12.897], [-4.232, 15.829, 12.98], [0.762, 4.625, 12.922], [0.312, 7.474, 12.954], [-0.232, 10.423, 12.914], [-0.761, 13.411, 12.947], [-1.293, 16.371, 12.987], [3.676, 5.135, 12.808], [3.27, 8.009, 12.902], [2.725, 10.938, 12.954], [0.49, 15.089, 11.43], [-8.326, 13.501, 11.43], [-0.49, 2.912, 11.43], [4.898, 6.883, 11.43], [4.408, 9.795, 11.43], [-4.408, 8.206, 11.43], [-4.898, 11.118, 11.43], [-5.388, 14.03, 11.43], [2.449, 3.441, 11.43], [-0.98, 5.824, 11.43], [-1.469, 8.736, 11.43], [-1.959, 11.648, 11.43], [-2.449, 14.56, 11.43], [5.388, 3.971, 11.43], [1.959, 6.353, 11.43], [1.469, 9.265, 11.43], [0.98, 12.177, 11.43], [-1.224, 16.28, 9.856], [6.612, 5.692, 9.856], [-2.204, 4.103, 9.856], [3.184, 8.074, 9.856], [2.694, 10.986, 9.856], [2.204, 13.898, 9.856], [-6.612, 12.31, 9.856], [1.224, 1.721, 9.856], [0.735, 4.633, 9.856], [-2.694, 7.015, 9.856], [-3.184, 9.927, 9.856], [-3.673, 12.839, 9.856], [-4.163, 15.751, 9.856], [3.673, 5.162, 9.856], [0.245, 7.544, 9.856], [-0.245, 10.456, 9.856], [-0.735, 13.368, 9.856], [5.388, 3.971, 8.35], [4.898, 6.883, 8.35], [4.408, 9.795, 8.35], [1.469, 9.265, 8.35], [0.98, 12.177, 8.35], [0.49, 15.089, 8.35], [-8.326, 13.501, 8.35], [-0.49, 2.912, 8.35], [-0.98, 5.824, 8.35], [-4.408, 8.206, 8.35], [-4.898, 11.118, 8.35], [-5.388, 14.03, 8.35], [2.449, 3.441, 8.35], [1.959, 6.353, 8.35], [-1.469, 8.736, 8.35], [-1.959, 11.648, 8.35], [-2.449, 14.56, 8.35], [3.673, 5.162, 7.0], [3.184, 8.074, 7.0], [2.694, 10.986, 7.0], [-0.245, 10.456, 7.0], [-0.735, 13.368, 7.0], [-1.224, 16.28, 7.0], [6.612, 5.692, 7.0], [-2.204, 4.103, 7.0], [-2.694, 7.015, 7.0], [2.204, 13.898, 7.0], [-6.612, 12.31, 7.0], [1.224, 1.721, 7.0], [0.735, 4.633, 7.0], [0.245, 7.544, 7.0], [-3.184, 9.927, 7.0], [-3.673, 12.839, 7.0], [-4.163, 15.751, 7.0]]}, "structure_after_dft": {"cell_A": [[8.326, 4.5, 0.0], [-8.326, 13.501, 0.0], [0.0, 0.0, 26.95]], "symbols": ["Sn", "Sn", "Se", "Se", "Sn", "Sn", "Se", "Se", "Sn", "Sn", "Se", "Se", "Sn", "Sn", "Se", "Se", "Sn", "Sn", "Se", "Se", "Sn", "Sn", "Se", "Se", "Sn", "Sn", "Se", "Se", "Sn", "Sn", "Se", "Se", "V", "V", "V", "V", "V", "V", "V", "V", "V", "V", "V", "V", "V", "V", "V", "V", "V", "V", "V", "V", "V", "V", "V", "V", "V", "V", "V", "V", "V", "V", "V", "V", "V", "V", "V", "V", "V", "V", "V", "V", "V", "V", "V", "V", "V", "V", "V", "V", "V", "V", "V", "V", "V", "V", "V", "V", "V", "V", "V", "V", "V", "V", "V", "V", "V", "V", "V", "V", "V", "V", "V", "V", "V", "V", "V", "V", "V", "V", "V", "V", "V", "V", "V", "V", "V", "V", "V", "V", "V", "V", "V", "V", "V", "V", "V", "V", "V", "V", "V", "V", "V", "V"], "positions_A": [[-5.499, 24.35, 16.125], [-4.902, 26.985, 18.443], [-7.784, 25.479, 19.168], [-6.092, 27.435, 15.484], [-6.683, 30.388, 16.311], [-5.823, 30.676, 19.22], [-8.324, 29.406, 19.193], [-3.853, 30.878, 15.515], [-4.316, 15.712, 16.392], [-1.72, 18.048, 19.448], [-3.8, 16.34, 19.097], [-1.391, 16.617, 15.614], [-2.114, 19.337, 16.768], [-1.374, 22.445, 19.31], [-3.546, 21.012, 18.812], [-0.897, 22.363, 16.55], [-2.619, 24.987, 16.074], [-1.142, 27.902, 18.634], [-2.828, 25.103, 18.754], [-0.139, 28.331, 15.574], [-3.13, 27.895, 16.115], [-1.362, 31.677, 18.631], [-4.068, 28.875, 20.046], [-0.788, 31.47, 15.663], [1.07, 19.756, 16.53], [2.514, 22.591, 19.199], [0.786, 20.463, 19.078], [2.967, 22.806, 16.362], [0.442, 25.251, 15.993], [2.995, 27.664, 18.904], [0.822, 25.905, 18.492], [3.526, 25.971, 15.502], [-4.385, 8.142, 14.205], [-4.96, 11.16, 14.177], [-5.548, 14.196, 14.201], [-0.114, 0.323, 14.413], [-0.536, 2.906, 14.647], [-0.926, 5.534, 14.459], [-1.366, 8.646, 14.236], [-1.947, 11.703, 14.357], [-2.563, 14.749, 14.42], [2.108, 3.403, 14.444], [2.274, 6.119, 14.387], [1.602, 9.116, 14.245], [0.967, 12.192, 14.364], [0.393, 15.262, 14.386], [4.958, 4.283, 14.595], [5.256, 6.75, 14.33], [4.64, 9.695, 14.187], [2.18, 13.9, 12.846], [-6.665, 12.365, 12.891], [1.147, 1.755, 12.841], [6.624, 5.689, 12.794], [-2.114, 4.054, 12.827], [-2.641, 6.981, 12.866], [-3.166, 9.917, 12.9], [-3.698, 12.888, 12.864], [-4.236, 15.827, 12.948], [0.747, 4.621, 12.899], [0.319, 7.481, 12.909], [-0.22, 10.433, 12.888], [-0.765, 13.408, 12.914], [-1.303, 16.37, 12.964], [3.678, 5.14, 12.802], [3.271, 8.019, 12.851], [2.73, 10.949, 12.9], [0.49, 15.089, 11.424], [-8.326, 13.501, 11.424], [-0.49, 2.912, 11.424], [4.898, 6.883, 11.424], [4.408, 9.795, 11.424], [-4.408, 8.206, 11.424], [-4.898, 11.118, 11.424], [-5.388, 14.03, 11.424], [2.449, 3.441, 11.424], [-0.98, 5.824, 11.424], [-1.469, 8.736, 11.424], [-1.959, 11.648, 11.424], [-2.449, 14.56, 11.424], [5.388, 3.971, 11.424], [1.959, 6.353, 11.424], [1.469, 9.265, 11.424], [0.98, 12.177, 11.424], [-1.224, 16.28, 9.883], [6.612, 5.692, 9.883], [-2.204, 4.103, 9.883], [3.184, 8.074, 9.883], [2.694, 10.986, 9.883], [2.204, 13.898, 9.883], [-6.612, 12.31, 9.883], [1.224, 1.721, 9.883], [0.735, 4.633, 9.883], [-2.694, 7.015, 9.883], [-3.184, 9.927, 9.883], [-3.673, 12.839, 9.883], [-4.163, 15.751, 9.883], [3.673, 5.162, 9.883], [0.245, 7.544, 9.883], [-0.245, 10.456, 9.883], [-0.735, 13.368, 9.883], [5.388, 3.971, 8.397], [4.898, 6.883, 8.397], [4.408, 9.795, 8.397], [1.469, 9.265, 8.397], [0.98, 12.177, 8.397], [0.49, 15.089, 8.397], [-8.326, 13.501, 8.397], [-0.49, 2.912, 8.397], [-0.98, 5.824, 8.397], [-4.408, 8.206, 8.397], [-4.898, 11.118, 8.397], [-5.388, 14.03, 8.397], [2.449, 3.441, 8.397], [1.959, 6.353, 8.397], [-1.469, 8.736, 8.397], [-1.959, 11.648, 8.397], [-2.449, 14.56, 8.397], [3.673, 5.162, 7.093], [3.184, 8.074, 7.093], [2.694, 10.986, 7.093], [-0.245, 10.456, 7.093], [-0.735, 13.368, 7.093], [-1.224, 16.28, 7.093], [6.612, 5.692, 7.093], [-2.204, 4.103, 7.093], [-2.694, 7.015, 7.093], [2.204, 13.898, 7.093], [-6.612, 12.31, 7.093], [1.224, 1.721, 7.093], [0.735, 4.633, 7.093], [0.245, 7.544, 7.093], [-3.184, 9.927, 7.093], [-3.673, 12.839, 7.093], [-4.163, 15.751, 7.093]]}}, {"contact_thickness": "7 planes", "contact_strains": [0.0062, -0.0099], "area_A2": 149.88, "weight": 0.5, "values": {"electron_barrier_eV": 0.459, "hole_barrier_eV": 1.086, "work_function_of_slab_underside_eV": 3.884, "vacuum_level_change_on_adding_sheet_eV": 0.82, "rigid_work_of_separation_J_per_m2": 4.511, "spacing_between_outer_planes_A": 1.283}, "largest_force_eV_per_A": 0.027, "structure_from_learned_potential": {"cell_A": [[8.326, 4.5, 0.0], [-8.326, 13.501, 0.0], [0.0, 0.0, 29.04]], "symbols": ["Sn", "Sn", "Se", "Se", "Sn", "Sn", "Se", "Se", "Sn", "Sn", "Se", "Se", "Sn", "Sn", "Se", "Se", "Sn", "Sn", "Se", "Se", "Sn", "Sn", "Se", "Se", "Sn", "Sn", "Se", "Se", "Sn", "Sn", "Se", "Se", "V", "V", "V", "V", "V", "V", "V", "V", "V", "V", "V", "V", "V", "V", "V", "V", "V", "V", "V", "V", "V", "V", "V", "V", "V", "V", "V", "V", "V", "V", "V", "V", "V", "V", "V", "V", "V", "V", "V", "V", "V", "V", "V", "V", "V", "V", "V", "V", "V", "V", "V", "V", "V", "V", "V", "V", "V", "V", "V", "V", "V", "V", "V", "V", "V", "V", "V", "V", "V", "V", "V", "V", "V", "V", "V", "V", "V", "V", "V", "V", "V", "V", "V", "V", "V", "V", "V", "V", "V", "V", "V", "V", "V", "V", "V", "V", "V", "V", "V", "V", "V", "V", "V", "V", "V", "V", "V", "V", "V", "V", "V", "V", "V", "V", "V", "V", "V", "V", "V"], "positions_A": [[-1.721, 19.232, 17.745], [0.379, 23.283, 20.184], [-1.788, 20.68, 21.656], [0.715, 22.712, 17.169], [-2.755, 25.101, 18.128], [0.115, 27.202, 21.183], [-1.886, 25.386, 22.04], [0.245, 25.784, 17.155], [2.563, 11.175, 18.051], [4.719, 13.322, 20.578], [2.564, 11.594, 20.621], [4.867, 14.282, 17.247], [1.796, 16.315, 17.963], [4.531, 19.03, 20.701], [2.353, 17.276, 20.272], [4.679, 17.334, 17.094], [4.189, 20.15, 17.851], [4.988, 23.4, 20.338], [2.148, 21.447, 20.744], [3.724, 23.159, 17.057], [3.158, 26.244, 17.862], [5.619, 27.59, 20.643], [1.915, 25.357, 20.5], [6.002, 26.726, 17.106], [7.902, 14.923, 18.264], [8.388, 18.526, 20.263], [6.344, 16.994, 20.562], [7.884, 17.783, 17.126], [7.104, 20.824, 17.718], [8.77, 23.921, 20.19], [6.79, 21.052, 20.433], [9.561, 24.084, 17.102], [-4.6, 8.137, 15.885], [-4.971, 11.081, 15.845], [-5.374, 13.956, 15.786], [-0.001, -0.086, 15.832], [-0.523, 2.981, 15.903], [-1.053, 5.995, 15.961], [-1.609, 8.782, 15.906], [-1.832, 11.444, 16.029], [-2.295, 14.485, 15.879], [2.447, 3.42, 15.896], [1.954, 6.461, 15.895], [1.408, 9.502, 15.847], [1.2, 12.049, 15.842], [0.642, 15.094, 15.861], [5.411, 3.894, 15.815], [4.828, 6.989, 15.826], [4.316, 10.123, 15.901], [2.205, 13.889, 14.366], [-6.602, 12.314, 14.388], [1.199, 1.724, 14.418], [6.588, 5.696, 14.49], [-2.236, 4.165, 14.435], [-2.709, 7.045, 14.411], [-3.217, 9.906, 14.425], [-3.62, 12.811, 14.436], [-4.142, 15.715, 14.475], [0.721, 4.674, 14.444], [0.239, 7.605, 14.441], [-0.253, 10.455, 14.377], [-0.678, 13.335, 14.431], [-1.202, 16.253, 14.428], [3.662, 5.164, 14.405], [3.164, 8.14, 14.467], [2.702, 10.976, 14.269], [0.49, 15.089, 12.928], [-8.326, 13.501, 12.928], [-0.49, 2.912, 12.928], [4.898, 6.883, 12.928], [4.408, 9.795, 12.928], [-4.408, 8.206, 12.928], [-4.898, 11.118, 12.928], [-5.388, 14.03, 12.928], [2.449, 3.441, 12.928], [-0.98, 5.824, 12.928], [-1.469, 8.736, 12.928], [-1.959, 11.648, 12.928], [-2.449, 14.56, 12.928], [5.388, 3.971, 12.928], [1.959, 6.353, 12.928], [1.469, 9.265, 12.928], [0.98, 12.177, 12.928], [-1.224, 16.28, 11.41], [6.612, 5.692, 11.41], [-2.204, 4.103, 11.41], [3.184, 8.074, 11.41], [2.694, 10.986, 11.41], [2.204, 13.898, 11.41], [-6.612, 12.31, 11.41], [1.224, 1.721, 11.41], [0.735, 4.633, 11.41], [-2.694, 7.015, 11.41], [-3.184, 9.927, 11.41], [-3.673, 12.839, 11.41], [-4.163, 15.751, 11.41], [3.673, 5.162, 11.41], [0.245, 7.544, 11.41], [-0.245, 10.456, 11.41], [-0.735, 13.368, 11.41], [5.388, 3.971, 9.867], [4.898, 6.883, 9.867], [4.408, 9.795, 9.867], [1.469, 9.265, 9.867], [0.98, 12.177, 9.867], [0.49, 15.089, 9.867], [-8.326, 13.501, 9.867], [-0.49, 2.912, 9.867], [-0.98, 5.824, 9.867], [-4.408, 8.206, 9.867], [-4.898, 11.118, 9.867], [-5.388, 14.03, 9.867], [2.449, 3.441, 9.867], [1.959, 6.353, 9.867], [-1.469, 8.736, 9.867], [-1.959, 11.648, 9.867], [-2.449, 14.56, 9.867], [3.673, 5.162, 8.35], [3.184, 8.074, 8.35], [2.694, 10.986, 8.35], [-0.245, 10.456, 8.35], [-0.735, 13.368, 8.35], [-1.224, 16.28, 8.35], [6.612, 5.692, 8.35], [-2.204, 4.103, 8.35], [-2.694, 7.015, 8.35], [2.204, 13.898, 8.35], [-6.612, 12.31, 8.35], [1.224, 1.721, 8.35], [0.735, 4.633, 8.35], [0.245, 7.544, 8.35], [-3.184, 9.927, 8.35], [-3.673, 12.839, 8.35], [-4.163, 15.751, 8.35], [1.959, 6.353, 7.0], [1.469, 9.265, 7.0], [0.98, 12.177, 7.0], [-1.959, 11.648, 7.0], [-2.449, 14.56, 7.0], [5.388, 3.971, 7.0], [4.898, 6.883, 7.0], [4.408, 9.795, 7.0], [-4.408, 8.206, 7.0], [0.49, 15.089, 7.0], [0.0, 18.001, 7.0], [-0.49, 2.912, 7.0], [-0.98, 5.824, 7.0], [-1.469, 8.736, 7.0], [-4.898, 11.118, 7.0], [-5.388, 14.03, 7.0], [2.449, 3.441, 7.0]]}, "structure_after_dft": {"cell_A": [[8.326, 4.5, 0.0], [-8.326, 13.501, 0.0], [0.0, 0.0, 29.04]], "symbols": ["Sn", "Sn", "Se", "Se", "Sn", "Sn", "Se", "Se", "Sn", "Sn", "Se", "Se", "Sn", "Sn", "Se", "Se", "Sn", "Sn", "Se", "Se", "Sn", "Sn", "Se", "Se", "Sn", "Sn", "Se", "Se", "Sn", "Sn", "Se", "Se", "V", "V", "V", "V", "V", "V", "V", "V", "V", "V", "V", "V", "V", "V", "V", "V", "V", "V", "V", "V", "V", "V", "V", "V", "V", "V", "V", "V", "V", "V", "V", "V", "V", "V", "V", "V", "V", "V", "V", "V", "V", "V", "V", "V", "V", "V", "V", "V", "V", "V", "V", "V", "V", "V", "V", "V", "V", "V", "V", "V", "V", "V", "V", "V", "V", "V", "V", "V", "V", "V", "V", "V", "V", "V", "V", "V", "V", "V", "V", "V", "V", "V", "V", "V", "V", "V", "V", "V", "V", "V", "V", "V", "V", "V", "V", "V", "V", "V", "V", "V", "V", "V", "V", "V", "V", "V", "V", "V", "V", "V", "V", "V", "V", "V", "V", "V", "V", "V", "V"], "positions_A": [[-1.754, 19.316, 17.651], [0.418, 23.195, 20.004], [-1.826, 20.534, 21.743], [0.677, 22.753, 17.158], [-2.847, 25.123, 18.044], [-0.318, 27.271, 21.16], [-2.232, 25.351, 21.967], [0.276, 25.766, 17.178], [2.545, 11.075, 18.078], [4.502, 13.317, 20.449], [2.111, 11.871, 20.58], [4.848, 14.258, 17.174], [1.724, 16.474, 17.739], [4.536, 19.238, 20.511], [2.276, 17.386, 20.099], [4.624, 17.307, 17.065], [4.239, 20.17, 17.64], [4.956, 23.482, 20.213], [2.126, 21.43, 20.727], [3.722, 23.221, 17.044], [3.358, 26.195, 18.52], [5.842, 27.41, 20.537], [1.584, 25.441, 20.682], [5.926, 26.754, 17.074], [7.9, 14.814, 18.149], [8.467, 18.448, 20.089], [6.28, 17.126, 20.456], [7.835, 17.734, 17.208], [7.125, 20.863, 17.585], [8.694, 23.945, 20.071], [6.692, 21.279, 20.291], [9.578, 24.162, 17.068], [-4.743, 8.118, 15.868], [-4.99, 11.026, 15.756], [-5.394, 13.97, 15.721], [-0.012, 0.025, 15.748], [-0.537, 3.044, 15.85], [-1.097, 6.033, 15.902], [-1.591, 8.754, 15.894], [-1.897, 11.465, 15.977], [-2.273, 14.436, 15.831], [2.407, 3.495, 15.851], [1.942, 6.483, 15.86], [1.65, 9.346, 15.897], [1.107, 11.889, 15.918], [0.598, 14.925, 15.812], [5.403, 3.981, 15.737], [4.733, 7.072, 15.758], [4.209, 10.081, 15.86], [2.191, 13.881, 14.336], [-6.63, 12.298, 14.383], [1.221, 1.731, 14.378], [6.598, 5.716, 14.401], [-2.246, 4.165, 14.394], [-2.737, 7.045, 14.384], [-3.216, 9.886, 14.404], [-3.653, 12.809, 14.387], [-4.127, 15.736, 14.418], [0.713, 4.664, 14.389], [0.238, 7.595, 14.434], [-0.258, 10.446, 14.4], [-0.69, 13.31, 14.413], [-1.194, 16.257, 14.408], [3.655, 5.166, 14.369], [3.159, 8.1, 14.343], [2.669, 10.969, 14.277], [0.49, 15.089, 12.917], [-8.326, 13.501, 12.917], [-0.49, 2.912, 12.917], [4.898, 6.883, 12.917], [4.408, 9.795, 12.917], [-4.408, 8.206, 12.917], [-4.898, 11.118, 12.917], [-5.388, 14.03, 12.917], [2.449, 3.441, 12.917], [-0.98, 5.824, 12.917], [-1.469, 8.736, 12.917], [-1.959, 11.648, 12.917], [-2.449, 14.56, 12.917], [5.388, 3.971, 12.917], [1.959, 6.353, 12.917], [1.469, 9.265, 12.917], [0.98, 12.177, 12.917], [-1.224, 16.28, 11.418], [6.612, 5.692, 11.418], [-2.204, 4.103, 11.418], [3.184, 8.074, 11.418], [2.694, 10.986, 11.418], [2.204, 13.898, 11.418], [-6.612, 12.31, 11.418], [1.224, 1.721, 11.418], [0.735, 4.633, 11.418], [-2.694, 7.015, 11.418], [-3.184, 9.927, 11.418], [-3.673, 12.839, 11.418], [-4.163, 15.751, 11.418], [3.673, 5.162, 11.418], [0.245, 7.544, 11.418], [-0.245, 10.456, 11.418], [-0.735, 13.368, 11.418], [5.388, 3.971, 9.89], [4.898, 6.883, 9.89], [4.408, 9.795, 9.89], [1.469, 9.265, 9.89], [0.98, 12.177, 9.89], [0.49, 15.089, 9.89], [-8.326, 13.501, 9.89], [-0.49, 2.912, 9.89], [-0.98, 5.824, 9.89], [-4.408, 8.206, 9.89], [-4.898, 11.118, 9.89], [-5.388, 14.03, 9.89], [2.449, 3.441, 9.89], [1.959, 6.353, 9.89], [-1.469, 8.736, 9.89], [-1.959, 11.648, 9.89], [-2.449, 14.56, 9.89], [3.673, 5.162, 8.404], [3.184, 8.074, 8.404], [2.694, 10.986, 8.404], [-0.245, 10.456, 8.404], [-0.735, 13.368, 8.404], [-1.224, 16.28, 8.404], [6.612, 5.692, 8.404], [-2.204, 4.103, 8.404], [-2.694, 7.015, 8.404], [2.204, 13.898, 8.404], [-6.612, 12.31, 8.404], [1.224, 1.721, 8.404], [0.735, 4.633, 8.404], [0.245, 7.544, 8.404], [-3.184, 9.927, 8.404], [-3.673, 12.839, 8.404], [-4.163, 15.751, 8.404], [1.959, 6.353, 7.092], [1.469, 9.265, 7.092], [0.98, 12.177, 7.092], [-1.959, 11.648, 7.092], [-2.449, 14.56, 7.092], [5.388, 3.971, 7.092], [4.898, 6.883, 7.092], [4.408, 9.795, 7.092], [-4.408, 8.206, 7.092], [0.49, 15.089, 7.092], [0.0, 18.001, 7.092], [-0.49, 2.912, 7.092], [-0.98, 5.824, 7.092], [-1.469, 8.736, 7.092], [-4.898, 11.118, 7.092], [-5.388, 14.03, 7.092], [2.449, 3.441, 7.092]]}}], "notes_on_the_results": {"notes": ["in the first cell, the contact's top atoms have rearranged, by up to 0.57 Å over the learned potential's relaxation and DFT's, while the slab's underside was held flat, so the barriers and the step in the vacuum level include any change that this makes in the contact", "in the first cell, the atoms of the sheet's lowest plane lie from 1.13 to 2.19 Å over the contact's top plane, and the barriers are means over places that differ by up to 0.35 eV", "in the second cell, the atoms of the sheet's second plane, which is its lowest when free, lie from 1.75 to 2.68 Å over the contact's top plane, and the barriers are means over places that differ by up to 0.40 eV", "a bond in the sheet has changed by over 10%, so the barriers only say where the free sheet's edges would lie"]}, "run_times": ["starting structure from the learned potential PET-MAD, 2 runs (134 to 151 atoms): 140 to 255 s each on 16 vCPUs (AMD EPYC).", "r²SCAN+rVV10 relaxation in our DFT code, 3 runs (134 to 151 atoms): 1,298 to 5,642 s each on 60 vCPUs (AMD EPYC, Intel Xeon).", "r²SCAN+rVV10 single point in our DFT code, 2 runs (134 to 151 atoms): 353 to 370 s each on 60 vCPUs (Intel Xeon).", "r²SCAN+rVV10 single points on the whole and its two parts in our DFT code, 2 runs (134 to 151 atoms): 521 to 1,024 s each on 60 vCPUs (AMD EPYC, Intel Xeon)."]}